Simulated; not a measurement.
{"series": "dissociative adsorption, as the crystal changes (reaction: Ge₂H₆(g) → Ge₂H₅* + H*; face: (001)-2×1; cover of the other sites: none; site: neighbouring atoms of two dimers in one row)", "what_changes": "the crystal", "about": "These values are gathered from the members' own records, and the series may have further members that aren't given here. A pair of members is compared in the methods that have both. The methods disagree on it if two put it in opposite orders, each by more than any stated margin, and it's otherwise too close to tell if one is within that margin. Signs are counted likewise. A percentage is null where the mean size is within the margin. Agreement between methods doesn't show that they're right.", "quantities": [{"quantity": "the barrier from the lowest earlier minimum on the surface to the saddle, in eV", "methods_and_checks": ["Plane-wave PAW DFT on slabs in the DFT code, with no zero-point terms. A learned potential proposed the structures, r²SCAN+rVV10 converged them, and any other method is a single point on those. This sort of step missed our check against measurements. Against 3 measured activation energies of hydrides' and HCl's sticking on Si(001) and Ge(001), with zero-point terms added and the lowest of our mechanisms for each, r²SCAN+rVV10 was off by 0.33 eV on average (98% of their mean size), and too low in each. On the same structures the error was 0.26 eV (77%) in HSE06-D3(BJ), 0.21 eV (62%) in rev-vdW-DF2, 0.19 eV (57%) in RPBE. An apparent activation energy of sticking is only a rough measure of the saddle's energy from the gas. RPBE has no dispersion term, so can put a state that dispersion binds, as it does a large adsorbed molecule, far too high. The methods' agreement is therefore also counted without it."], "members": [{"member": "Ge, at neighbouring atoms of two dimers in one row (bare Ge and bare Ge)", "r²SCAN+rVV10": 0.46, "HSE06-D3(BJ)": 0.63, "rev-vdW-DF2": 0.5, "RPBE": 0.47}, {"member": "Si, at neighbouring atoms of two dimers in one row (bare Si and bare Si)", "note": "Its own record lists a doubt.", "r²SCAN+rVV10": 0.19, "HSE06-D3(BJ)": 0.29, "rev-vdW-DF2": 0.2, "RPBE": 0.14}], "agreement": {"margin": 0.03, "all methods but RPBE": {"on_each_member's_sign": {"agree": 2, "disagree": 0}, "on_each_pair's_order": {"agree": 1, "disagree": 0}}, "all methods": {"on_each_member's_sign": {"agree": 2, "disagree": 0}, "on_each_pair's_order": {"agree": 1, "disagree": 0}}, "HSE06-D3(BJ) against r²SCAN+rVV10": {"on_each_member's_sign": {"agree": 2, "disagree": 0}, "on_each_pair's_order": {"agree": 1, "disagree": 0}, "mean_difference": 0.135, "mean_absolute_difference_as_percent_of_the_mean_size": 41.5, "mean_absolute_difference_in_changes_between_members_as_percent_of_their_mean_size": 25.9}, "rev-vdW-DF2 against r²SCAN+rVV10": {"on_each_member's_sign": {"agree": 2, "disagree": 0}, "on_each_pair's_order": {"agree": 1, "disagree": 0}, "mean_difference": 0.025, "mean_absolute_difference_as_percent_of_the_mean_size": 7.7, "mean_absolute_difference_in_changes_between_members_as_percent_of_their_mean_size": 11.1}, "RPBE against r²SCAN+rVV10": {"on_each_member's_sign": {"agree": 2, "disagree": 0}, "on_each_pair's_order": {"agree": 1, "disagree": 0}, "mean_difference": -0.02, "mean_absolute_difference_as_percent_of_the_mean_size": 9.2, "mean_absolute_difference_in_changes_between_members_as_percent_of_their_mean_size": 22.2}}}, {"quantity": "the largest rise on the whole way from the reactants to the products, any desorption included, in eV", "methods_and_checks": ["Plane-wave PAW DFT on slabs in the DFT code, with no zero-point terms. A learned potential proposed the structures, r²SCAN+rVV10 converged them, and any other method is a single point on those. This sort of step missed our check against measurements. Against 3 measured activation energies of hydrides' and HCl's sticking on Si(001) and Ge(001), with zero-point terms added and the lowest of our mechanisms for each, r²SCAN+rVV10 was off by 0.33 eV on average (98% of their mean size), and too low in each. On the same structures the error was 0.26 eV (77%) in HSE06-D3(BJ), 0.21 eV (62%) in rev-vdW-DF2, 0.19 eV (57%) in RPBE. An apparent activation energy of sticking is only a rough measure of the saddle's energy from the gas. RPBE has no dispersion term, so can put a state that dispersion binds, as it does a large adsorbed molecule, far too high. The methods' agreement is therefore also counted without it."], "members": [{"member": "Ge, at neighbouring atoms of two dimers in one row (bare Ge and bare Ge)", "r²SCAN+rVV10": 0.46, "HSE06-D3(BJ)": 0.63, "rev-vdW-DF2": 0.5, "RPBE": 0.67}, {"member": "Si, at neighbouring atoms of two dimers in one row (bare Si and bare Si)", "note": "Its own record lists a doubt.", "r²SCAN+rVV10": 0.19, "HSE06-D3(BJ)": 0.29, "rev-vdW-DF2": 0.2, "RPBE": 0.2}], "agreement": {"margin": 0.03, "all methods but RPBE": {"on_each_member's_sign": {"agree": 2, "disagree": 0}, "on_each_pair's_order": {"agree": 1, "disagree": 0}}, "all methods": {"on_each_member's_sign": {"agree": 2, "disagree": 0}, "on_each_pair's_order": {"agree": 1, "disagree": 0}}, "HSE06-D3(BJ) against r²SCAN+rVV10": {"on_each_member's_sign": {"agree": 2, "disagree": 0}, "on_each_pair's_order": {"agree": 1, "disagree": 0}, "mean_difference": 0.135, "mean_absolute_difference_as_percent_of_the_mean_size": 41.5, "mean_absolute_difference_in_changes_between_members_as_percent_of_their_mean_size": 25.9}, "rev-vdW-DF2 against r²SCAN+rVV10": {"on_each_member's_sign": {"agree": 2, "disagree": 0}, "on_each_pair's_order": {"agree": 1, "disagree": 0}, "mean_difference": 0.025, "mean_absolute_difference_as_percent_of_the_mean_size": 7.7, "mean_absolute_difference_in_changes_between_members_as_percent_of_their_mean_size": 11.1}, "RPBE against r²SCAN+rVV10": {"on_each_member's_sign": {"agree": 2, "disagree": 0}, "on_each_pair's_order": {"agree": 1, "disagree": 0}, "mean_difference": 0.11, "mean_absolute_difference_as_percent_of_the_mean_size": 33.8, "mean_absolute_difference_in_changes_between_members_as_percent_of_their_mean_size": 74.1}}}, {"quantity": "the saddle's energy from the gas, in eV", "methods_and_checks": ["Plane-wave PAW DFT on slabs in the DFT code, with no zero-point terms. A learned potential proposed the structures, r²SCAN+rVV10 converged them, and any other method is a single point on those. This sort of step missed our check against measurements. Against 3 measured activation energies of hydrides' and HCl's sticking on Si(001) and Ge(001), with zero-point terms added and the lowest of our mechanisms for each, r²SCAN+rVV10 was off by 0.33 eV on average (98% of their mean size), and too low in each. On the same structures the error was 0.26 eV (77%) in HSE06-D3(BJ), 0.21 eV (62%) in rev-vdW-DF2, 0.19 eV (57%) in RPBE. An apparent activation energy of sticking is only a rough measure of the saddle's energy from the gas. RPBE has no dispersion term, so can put a state that dispersion binds, as it does a large adsorbed molecule, far too high. The methods' agreement is therefore also counted without it."], "members": [{"member": "Ge, at neighbouring atoms of two dimers in one row (bare Ge and bare Ge)", "r²SCAN+rVV10": -0.16, "HSE06-D3(BJ)": -0.16, "rev-vdW-DF2": 0.0, "RPBE": 0.67}, {"member": "Si, at neighbouring atoms of two dimers in one row (bare Si and bare Si)", "note": "Its own record lists a doubt.", "r²SCAN+rVV10": -0.53, "HSE06-D3(BJ)": -0.63, "rev-vdW-DF2": -0.47, "RPBE": 0.2}], "agreement": {"margin": 0.03, "all methods but RPBE": {"on_each_member's_sign": {"agree": 1, "disagree": 0, "too_close_to_tell": 1}, "on_each_pair's_order": {"agree": 1, "disagree": 0}}, "all methods": {"on_each_member's_sign": {"agree": 0, "disagree": 2}, "on_each_pair's_order": {"agree": 1, "disagree": 0}}, "HSE06-D3(BJ) against r²SCAN+rVV10": {"on_each_member's_sign": {"agree": 2, "disagree": 0}, "on_each_pair's_order": {"agree": 1, "disagree": 0}, "mean_difference": -0.05, "mean_absolute_difference_as_percent_of_the_mean_size": 14.5, "mean_absolute_difference_in_changes_between_members_as_percent_of_their_mean_size": 27.0}, "rev-vdW-DF2 against r²SCAN+rVV10": {"on_each_member's_sign": {"agree": 1, "disagree": 0, "too_close_to_tell": 1}, "on_each_pair's_order": {"agree": 1, "disagree": 0}, "mean_difference": 0.11, "mean_absolute_difference_as_percent_of_the_mean_size": 31.9, "mean_absolute_difference_in_changes_between_members_as_percent_of_their_mean_size": 27.0}, "RPBE against r²SCAN+rVV10": {"on_each_member's_sign": {"agree": 0, "disagree": 2}, "on_each_pair's_order": {"agree": 1, "disagree": 0}, "mean_difference": 0.78, "mean_absolute_difference_as_percent_of_the_mean_size": 226.1, "mean_absolute_difference_in_changes_between_members_as_percent_of_their_mean_size": 27.0}}}, {"quantity": "the adsorption energy, in eV", "methods_and_checks": ["Plane-wave PAW DFT on slabs in the DFT code, with no zero-point terms. A learned potential proposed the structures, r²SCAN+rVV10 converged them, and any other method is a single point on those. This sort of step missed our check against measurements. Against 3 measured activation energies of hydrides' and HCl's sticking on Si(001) and Ge(001), with zero-point terms added and the lowest of our mechanisms for each, r²SCAN+rVV10 was off by 0.33 eV on average (98% of their mean size), and too low in each. On the same structures the error was 0.26 eV (77%) in HSE06-D3(BJ), 0.21 eV (62%) in rev-vdW-DF2, 0.19 eV (57%) in RPBE. An apparent activation energy of sticking is only a rough measure of the saddle's energy from the gas. RPBE has no dispersion term, so can put a state that dispersion binds, as it does a large adsorbed molecule, far too high. The methods' agreement is therefore also counted without it."], "members": [{"member": "Ge, at neighbouring atoms of two dimers in one row (bare Ge and bare Ge)", "r²SCAN+rVV10": -0.61, "HSE06-D3(BJ)": -0.79, "rev-vdW-DF2": -0.51, "RPBE": 0.2}, {"member": "Si, at neighbouring atoms of two dimers in one row (bare Si and bare Si)", "note": "Its own record lists a doubt.", "r²SCAN+rVV10": -0.71, "HSE06-D3(BJ)": -0.92, "rev-vdW-DF2": -0.67, "RPBE": 0.07}], "agreement": {"margin": 0.03, "all methods but RPBE": {"on_each_member's_sign": {"agree": 2, "disagree": 0}, "on_each_pair's_order": {"agree": 1, "disagree": 0}}, "all methods": {"on_each_member's_sign": {"agree": 0, "disagree": 2}, "on_each_pair's_order": {"agree": 1, "disagree": 0}}, "HSE06-D3(BJ) against r²SCAN+rVV10": {"on_each_member's_sign": {"agree": 2, "disagree": 0}, "on_each_pair's_order": {"agree": 1, "disagree": 0}, "mean_difference": -0.195, "mean_absolute_difference_as_percent_of_the_mean_size": 29.5, "mean_absolute_difference_in_changes_between_members_as_percent_of_their_mean_size": 30.0}, "rev-vdW-DF2 against r²SCAN+rVV10": {"on_each_member's_sign": {"agree": 2, "disagree": 0}, "on_each_pair's_order": {"agree": 1, "disagree": 0}, "mean_difference": 0.07, "mean_absolute_difference_as_percent_of_the_mean_size": 10.6, "mean_absolute_difference_in_changes_between_members_as_percent_of_their_mean_size": 60.0}, "RPBE against r²SCAN+rVV10": {"on_each_member's_sign": {"agree": 0, "disagree": 2}, "on_each_pair's_order": {"agree": 1, "disagree": 0}, "mean_difference": 0.795, "mean_absolute_difference_as_percent_of_the_mean_size": 120.5, "mean_absolute_difference_in_changes_between_members_as_percent_of_their_mean_size": 30.0}}}, {"quantity": "the reaction energy, in eV", "methods_and_checks": ["Plane-wave PAW DFT on slabs in the DFT code, with no zero-point terms. A learned potential proposed the structures, r²SCAN+rVV10 converged them, and any other method is a single point on those. This sort of step missed our check against measurements. Against 3 measured activation energies of hydrides' and HCl's sticking on Si(001) and Ge(001), with zero-point terms added and the lowest of our mechanisms for each, r²SCAN+rVV10 was off by 0.33 eV on average (98% of their mean size), and too low in each. On the same structures the error was 0.26 eV (77%) in HSE06-D3(BJ), 0.21 eV (62%) in rev-vdW-DF2, 0.19 eV (57%) in RPBE. An apparent activation energy of sticking is only a rough measure of the saddle's energy from the gas. RPBE has no dispersion term, so can put a state that dispersion binds, as it does a large adsorbed molecule, far too high. The methods' agreement is therefore also counted without it."], "members": [{"member": "Ge, at neighbouring atoms of two dimers in one row (bare Ge and bare Ge)", "r²SCAN+rVV10": -1.8, "HSE06-D3(BJ)": -1.9, "rev-vdW-DF2": -1.42, "RPBE": -0.73}, {"member": "Si, at neighbouring atoms of two dimers in one row (bare Si and bare Si)", "note": "Its own record lists a doubt. In RPBE another of its products lies lower.", "r²SCAN+rVV10": -2.67, "HSE06-D3(BJ)": -2.74, "rev-vdW-DF2": -2.25, "RPBE": -1.54}], "agreement": {"margin": 0.03, "all methods but RPBE": {"on_each_member's_sign": {"agree": 2, "disagree": 0}, "on_each_pair's_order": {"agree": 1, "disagree": 0}}, "all methods": {"on_each_member's_sign": {"agree": 2, "disagree": 0}, "on_each_pair's_order": {"agree": 1, "disagree": 0}}, "HSE06-D3(BJ) against r²SCAN+rVV10": {"on_each_member's_sign": {"agree": 2, "disagree": 0}, "on_each_pair's_order": {"agree": 1, "disagree": 0}, "mean_difference": -0.085, "mean_absolute_difference_as_percent_of_the_mean_size": 3.8, "mean_absolute_difference_in_changes_between_members_as_percent_of_their_mean_size": 3.4}, "rev-vdW-DF2 against r²SCAN+rVV10": {"on_each_member's_sign": {"agree": 2, "disagree": 0}, "on_each_pair's_order": {"agree": 1, "disagree": 0}, "mean_difference": 0.4, "mean_absolute_difference_as_percent_of_the_mean_size": 17.9, "mean_absolute_difference_in_changes_between_members_as_percent_of_their_mean_size": 4.6}, "RPBE against r²SCAN+rVV10": {"on_each_member's_sign": {"agree": 2, "disagree": 0}, "on_each_pair's_order": {"agree": 1, "disagree": 0}, "mean_difference": 1.1, "mean_absolute_difference_as_percent_of_the_mean_size": 49.2, "mean_absolute_difference_in_changes_between_members_as_percent_of_their_mean_size": 6.9}}}]}